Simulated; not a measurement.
{"formula": "CuScSb2S5", "space_group": "Cmc2_1", "property": "point defect", "of": {"defect": "Zr on Sc's site"}, "method": {"name": "HSE06 supercell at one k-point, with the atoms held where r²SCAN+rVV10 left them after a search in PBEsol, and corrected for its size", "program": "VASP 6.6.1, with our DFT code for the band gap and the permittivities, and pydefect 0.10.1 for the correction"}, "notes": ["Charges from +1 to −1 were calculated, in a supercell of 54 atoms whose images lie 10.6 Å apart. There, at one mean-value k-point, away from Γ, VASP relaxed twelve defect structures with PBEsol, and then, with r²SCAN+rVV10, the best at each charge that the defect held. A relaxation stops, often at its first step in the second functional, once it is predicted to gain under 4 meV more in the first or 8 meV in the second, and that gain is counted. One that runs out of steps may have up to 50 meV left. The size correction (after Kumagai and Oba) uses a static permittivity of 13 to 40 by axis.", "Only the nearest neighbours are listed, so longer bonds may be left out.", "A shallow level's depth isn't the hybrid's own, since the model takes its mass and permittivity from the study in r²SCAN.", "The remaining notes are on the crystal's structure and ground state.", "r²SCAN+rVV10 puts Cu's and Ag's filled d levels too high, so such a compound's gap is typically 0.6 to 1.1 eV too narrow, and can close."], "caution": "Some of these results are doubtful; see the notes after them.", "structure": {"cell": {"a": 3.777, "b": 17.925, "c": 11.718}, "sites": [["Cu", "4a", 0, 0.0737, 0], ["Sc", "4a", 0, 0.2997, 0.4495], ["Sb", "4a", 0, 0.3491, 0.7845], ["Sb", "4a", 0, 0.4123, 0.1866], ["S", "4a", 0, 0.0058, 0.163], ["S", "4a", 0, 0.1524, 0.4346], ["S", "4a", 0, 0.189, 0.0922], ["S", "4a", 0, 0.2115, 0.795], ["S", "4a", 0, 0.4412, 0.395]], "relaxed_in": "r²SCAN+rVV10", "starting_structure": "a calculated one from the Alexandria database"}, "values": {"host_band_gap_eV": 1.58, "stable_charges": [1, 0], "transition_levels": [{"charges": "+1/0", "above_valence_band_eV": 1.56, "below_conduction_band_eV": 0.01, "kind": "shallow donor"}]}, "ground_state": {"method": "r²SCAN+rVV10", "program": "our DFT code", "energy_above_hull_meV_per_atom": 16, "magnetic_order": "none"}, "notes_on_the_results": {"notes": ["VASP then ran HSE06 on three of the defect's structures and on the perfect cell, with the atoms held. Those are the states that were stable in r²SCAN or might become so, with any other spin that lay lowest in PBEsol but that neither of the two could hold, and the hybrid hasn't tested any other charge. The valence-band top is the perfect cell's highest level, moved by r²SCAN's step from its k-point to the true top, and the gap of 1.6 eV is HSE06's by our DFT code. These values leave out spin–orbit coupling, which narrows the ground state's gap by 0.02 eV.", "As the Fermi level rises through the gap, the defect's charge goes from +1 to 0. (+1/0) is shallow: no deeper state of its electron was found, and a hydrogen-like model with a calculated band mass of 0.38 free-electron masses binds it by roughly 0.013 eV. No negative state was found to be stable in the gap (though the crossing (+1/−1) lies only 0.01 eV inside the conduction band).", "Counting from the valence-band top, the study from r²SCAN+rVV10's energies, in the same gap, has (+1/0) at 1.56 eV.", "At a charge of +1, it has 6 S at 2.50 to 2.64 Å and 2 Cu at 2.98 Å, where Sc had 6 S at 2.53 to 2.65 Å and 2 Cu at 3.01 Å.", "At a charge of −1, HSE06 leaves a force of 0.8 eV/Å, net of any in the perfect cell, on an atom of a localised state that misses being stable by 0.04 eV, so that state might gain up to some tenths of an eV by relaxing.", "At a charge of +1 at least one starting structure didn't settle, or rearranged the whole cell, and is left out. Where Zr has a partly filled d or f shell, its levels are less sure, since its structures and spins come from semilocal functionals, and a hybrid too can misplace such a shell."], "on_the_method": {"known_error": "Twenty donors' levels were 0.13 eV from measured ones on average, but the eight deeper than 0.1 eV were 0.3 off and the worst 1.2."}}, "run_times": {"this_property": ["Our DFT code, r²SCAN single point, 2 runs (18 atoms): 16 s (24 k-points) and 47 s (120 k-points) on 4 vCPUs (AMD EPYC).", "Our DFT code, r²SCAN single point with band energies, 2 runs (18 atoms, 81 k-points): 16 s (bands at 16 k-points) and 26 s (bands at 86 k-points) on 16 vCPUs (AMD EPYC).", "Our DFT code, HSE06 single point with band energies (18 atoms, 60 k-points, bands at 2 k-points): 2.4 min on 32 vCPUs (Intel Xeon).", "Our DFT code, r²SCAN single point with band energies (18 atoms, 81 k-points, bands at 4 k-points): 25 s on 4 vCPUs (Intel Xeon).", "Our DFT code, r²SCAN DFPT Γ-point phonons, permittivity and Born charges with their ground state (18 atoms, 81 k-points, further k-points of its own for the field's response): 2.3 min on 16 vCPUs (Intel Xeon).", "pydefect, finite-size charge corrections, 19 runs: 2 to 3 s each on 4 vCPUs (AMD EPYC), summing to 48 s.", "Its runs, timed or not, include those on the perfect crystal, and the semilocal search for the defect's structures."]}}